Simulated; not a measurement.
{"formula": "LaCuO3", "space_group": "Pm-3m", "property": "band gap", "method": {"name": "HSE06, without phonons or spin–orbit coupling", "program": "dft", "known_error": "In our tests on nine magnetic oxides of copper, HSE06's gap was always wider than the measured one, by 1.4 eV on average."}, "notes": ["Whether the gap is direct is judged in the zone of the magnetic cell, which is twice as large as the crystal's primitive cell and folds its bands.", "HSE06 can hold up moments and open a false gap in a compound of more than divalent copper that is really a metal.", "The remaining notes are on the crystal's structure and ground state.", "A real form can lie above another if it is made at high pressure or temperature. DFT can also misrank two forms, as r²SCAN puts rutile above anatase, and hcp Co above bcc.", "r²SCAN can choose the wrong magnetic order, or give one to a crystal that really has none."], "structure": {"cell": {"a": 3.841}, "sites": [["La", "1a", 0, 0, 0], ["Cu", "1b", 0.5, 0.5, 0.5], ["O", "3c", 0, 0.5, 0.5]], "relaxed_in": "r²SCAN", "starting_structure": "a measured one from the Crystallography Open Database"}, "values": {"band_gap_eV": 1.54, "gap_type": "indirect", "least_direct_gap_eV": 2.27, "sizes_of_the_largest_moments_within_atomic_spheres_μB": {"Cu": 0.98}}, "ground_state": {"method": "r²SCAN", "program": "dft", "energy_above_hull_meV_per_atom": 18, "band_gap_eV": 0.14, "magnetic_order": "antiferromagnetic"}, "notes_on_the_results": {"notes": ["The remaining notes are on the crystal's structure and ground state.", "The crystal's relaxation began in space group P4/mmm with 5 atoms in the primitive cell, and ended within 0.03 Å of the higher symmetry of space group Pm-3m.", "The crystal lies 18 meV per atom above another structure of this formula, a measured one (COD 1551940) in space group R-3c."]}, "run_times": {"this_property": ["HSE06 single point with band energies, 2 runs (10 atoms, 75 k-points, spin-polarised): 1.9 min (bands at 3 k-points) and 2.3 min (bands at 4 k-points) on 16 vCPUs (AMD EPYC)."]}}